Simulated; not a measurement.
{"property": "core-level binding energies and their shifts (XPS)", "surface": "bare Cu(111)", "species": "ZnCl2 (zinc dichloride), adsorbed whole. Its Zn is bonded to 3 Cu of the surface; 2 of its Cl are each bonded to 1 Cu of the surface.", "structure_from": "r²SCAN+rVV10 in our DFT code relaxed it, after a search with a learned potential. It's the lowest structure found in which the adsorbate stays whole, but the search also met a lower product of a reaction. In that functional it lies at -1.66 eV from the clean slab and the free adsorbate.", "series": ["Core levels after adsorption of compounds of Zn on bare Cu(111), changing the ligands", "Core levels after adsorption of ZnCl2 on the metals, nitrides and oxides that meet in selective deposition, changing the surface"], "slab": "The slab was cut from the bulk crystal, with 4 atomic layers. The lowest 2 are held at the bulk's places. Here its cell has 64 Cu, Zn and 2 Cl in all, on 0.88 nm², which makes 1.14 of the added species per nm².", "definition": "A binding energy is the energy that takes one electron out of that atom's core shell, with the other electrons relaxed and the nuclei held, as in the main line of an X-ray photoelectron spectrum (XPS). It counts from the Fermi level. For a shift from a gas, the clean face's work function is added. A shift is this line less the other, so that a positive one is a higher binding energy. Its initial-state part is the change in the depth of the shell's Kohn–Sham level without a hole, and its final-state part is the rest, which is negative where the hole is better screened. Satellites, multiplets and vibrations are left out.", "method": "Plane-wave PAW DFT in VASP 6.6.1, in r²SCAN, RPBE and PBEsol, all on that one structure, with a cutoff of 450 eV, real-space projectors, Gaussian smearing of 0.15 eV, a shifted 4×4 mesh, and the Coulomb kernel cut off across the vacuum. The PAW files are Cu, Zn and Cl_GW. Each energy is the difference of two self-consistent total energies, with and without the hole (ΔSCF). The hole is spherical and has no spin, and the rest of the core is frozen. The runs have no spin. The electron goes to the Fermi level. Our own classical correction, for a charge and its mirror image with the calculated dipole, takes out the repulsion of the hole's periodic images. Charges are Bader's, from critic2, and count the hole's own. They're only a rough guide to a shift, since a hole makes its atom's basin swell, and the border between two atoms of one element moves easily. So a species' gain of Bader electrons overstates what the hole draws from the slab, most of all where its atom is bonded to the surface. A bond here is a distance within about 0.4 Å of the sum of two covalent radii.", "scale": "The calculation gives only differences, so each functional is made to match one measured line of each element, which no shift depends on: Zn 2p3/2 at 1021.8 eV from the Fermi level in zinc (as given by the X-Ray Data Booklet); Cl 2p3/2 at 207.39 eV in HCl gas (as given by Beach, 1985); Cu 2p3/2 at 932.7 eV from the Fermi level in copper (as given by the X-Ray Data Booklet).", "known_errors": "Our lab check was on faces of metals, clean and with atoms or small molecules. r²SCAN missed 19 measured shifts of the substrate's own top atoms by 0.07 eV on average, or 20% of their mean size (RPBE by 0.06 eV and PBEsol by 0.06 eV), and by 0.1 at most, and had the right sign in 15 of the 15 of 0.2 eV or more. It missed 34 binding energies by 0.20 eV on average, or 0.05% (RPBE by 0.26 eV and PBEsol by 0.27 eV), and by 0.7 at most. In a change of those from one species or surface to another it missed by 0.29 eV, or 23% of the changes' mean size. That met our own marks. It had no case like this one, with such a species on this sort of substrate, so these values' errors may be larger. The scale of Zn is set in a metallic crystal, and carries over to other materials less well. On such scales r²SCAN's binding energies of gases were off from measurements by -0.1 to +0.1 eV for Sn, -1.2 to -0.3 eV for Ti, -1.1 to -0.3 eV for Cr, +0.3 to +0.4 eV for Fe and +0.2 to +0.9 eV for Co (at most 0.3%), and no other element was tested. A distance between such a line and another element's has that error too, and shifts between like compounds should be surer. On the molecules by which we chose the PAW files, r²SCAN's shifts differed on average from those of all-electron PySCF, whose whole core relaxes, by 0.14 eV for Zn (6%; 3 molecules; 0.29 eV in the final-state part alone), 0.09 eV for Cl (3%; 7 molecules; 0.03 eV in the final-state part alone) and 0.09 eV for Cu (16%; 3 molecules; 0.10 eV in the final-state part alone). In tests on Al, Cu or Ru, a line moved by 0.02 eV on average and 0.07 at most with the holes twice as far apart, at the same coverage (6 holes, in PBEsol); by 0.01 eV on average and 0.02 at most with a finer k-mesh (6 holes, in PBEsol); by 0.04 eV on average and 0.14 at most with a cutoff of 600 eV and exact projectors (6 holes, in r²SCAN). At the top of a tall species the holes' distance moved one by 0.11 eV. No thicker slab of a metal was tested. No shift of a surface species from a free molecule was checked against measurements, and such a one also has the error of the face's vacuum level. The lines are for this coverage, and include the field of the species in the other cells. In three PBEsol tests outside metals, a quarter of the coverage moved a line by 0.14 to 0.37 eV, or 14 to 27% of the species' change to the vacuum level. A line also depends on its structure: bonds 0.02 Å shorter moved one molecule's Hf 4f by 0.22 eV.", "substrate": {"about": "Its own lines are of a hole in a supercell of 64 atoms of the bulk crystal, at the slab's calculated lattice. The scales' crystals have lattices of their own, so even a pure metal's line can differ a little from the one that sets its scale.", "binding_energy_eV": {"Cu 2p3/2": {"r²SCAN": 932.8, "RPBE": 932.81, "PBEsol": 932.81}}, "clean_face's_work_function_eV": {"r²SCAN": 4.85, "RPBE": 4.61, "PBEsol": 4.92}, "work_function_with_the_species_in_r²SCAN_eV": 5.14}, "lines": [{"line": "Zn 2p3/2", "atom": "Zn1", "which_is": "Zn in ZnCl2, bonded to 2 Cl, and to 3 Cu of the surface", "atoms_like_it_with_itself": 1, "bond_lengths_ang": {"Cl": [2.3, 2.3], "surface Cu": [2.43, 2.47, 2.48]}, "height_over_the_clean_face's_outermost_heavy_atom_ang": 1.9, "binding_energy_eV": {"r²SCAN": 1021.62, "RPBE": 1021.58, "PBEsol": 1021.55}, "shifts": [{"from": "free ZnCl2's Zn bonded to 2 Cl", "eV": {"r²SCAN": -4.26, "RPBE": -4.35, "PBEsol": -4.17}, "initial-state_part_in_r²SCAN_eV": -0.85, "final-state_part_in_r²SCAN_eV": -3.41}], "in_r²SCAN": {"bader_charge_without_and_with_the_hole_e": [0.7, 0.91], "species'_gain_of_bader_electrons_with_the_hole": 0.82, "correction_for_the_hole's_images_already_included_eV": 0.0}}, {"line": "Cl 2p3/2", "atom": "Cl2", "which_is": "Cl in ZnCl2, bonded to Zn, and to Cu of the surface", "atoms_like_it_with_itself": 2, "bond_lengths_ang": {"Zn": [2.3], "surface Cu": [2.42]}, "height_over_the_clean_face's_outermost_heavy_atom_ang": 2.5, "binding_energy_eV": {"r²SCAN": 197.97, "RPBE": 198.03, "PBEsol": 198.02}, "shifts": [{"from": "free ZnCl2's Cl bonded to Zn", "eV": {"r²SCAN": -3.25, "RPBE": -3.38, "PBEsol": -3.21}, "initial-state_part_in_r²SCAN_eV": -0.13, "final-state_part_in_r²SCAN_eV": -3.12}], "in_r²SCAN": {"bader_charge_without_and_with_the_hole_e": [-0.57, -0.01], "species'_gain_of_bader_electrons_with_the_hole": 0.6, "correction_for_the_hole's_images_already_included_eV": -0.03}}, {"line": "Cu 2p3/2", "atom": "Cu3", "which_is": "surface Cu bonded to 9 Cu, and to Zn of the species", "atoms_like_it_with_itself": 3, "bond_lengths_ang": {"Cu": "2.47 to 2.57", "species Zn": [2.48]}, "height_over_the_clean_face's_outermost_heavy_atom_ang": 0.0, "binding_energy_eV": {"r²SCAN": 932.71, "RPBE": 932.72, "PBEsol": 932.71}, "shifts": [{"from": "the substrate's own line", "eV": {"r²SCAN": -0.09, "RPBE": -0.09, "PBEsol": -0.1}, "initial-state_part_in_r²SCAN_eV": -0.12, "final-state_part_in_r²SCAN_eV": 0.03}], "in_r²SCAN": {"bader_charge_without_and_with_the_hole_e": [-0.04, 0.46], "correction_for_the_hole's_images_already_included_eV": 0.0}}, {"line": "Cu 2p3/2", "atom": "Cu4", "which_is": "surface Cu bonded to 9 Cu, and to Cl of the species", "atoms_like_it_with_itself": 2, "bond_lengths_ang": {"Cu": "2.53 to 2.62", "species Cl": [2.42]}, "height_over_the_clean_face's_outermost_heavy_atom_ang": 0.2, "binding_energy_eV": {"r²SCAN": 932.48, "RPBE": 932.48, "PBEsol": 932.48}, "shifts": [{"from": "the substrate's own line", "eV": {"r²SCAN": -0.33, "RPBE": -0.33, "PBEsol": -0.33}, "initial-state_part_in_r²SCAN_eV": -0.38, "final-state_part_in_r²SCAN_eV": 0.05}], "in_r²SCAN": {"bader_charge_without_and_with_the_hole_e": [0.15, 0.65], "correction_for_the_hole's_images_already_included_eV": 0.0}}], "agreement_of_the_functionals": {"shifts_whose_sign_they_agree_on": 3, "shifts_whose_sign_they_disagree_on": 0, "other_shifts_within_0.1_eV_of_zero_in_one_or_more": 1, "their_mean_span": "0.09 eV, or 5% of the shifts' mean size"}, "clean_face's_top_atoms'_binding_energies_in_r²SCAN_eV": ["Cu bonded to 9 Cu, 0.0 Å deep: 932.48", "Cu bonded to 12 Cu, 2.0 Å deep: 932.77"], "structure": {"about": "In Å, with z along the outward normal. The atoms with lines are numbered, and the rest of the species and the slab's nearest atoms follow.", "cell_ang": [[10.07, 0.0, 0.0], [-5.035, 8.721, 0.0], [0.0, 0.0, 19.0]], "atoms": ["Zn1 0.00 0.00 0.00", "Cl2 -1.91 1.14 0.61", "Cu3 1.46 -0.60 -1.91", "Cu4 -2.32 1.53 -1.74", "Cl 0.06 -2.23 0.58", "Cu 0.18 -2.82 -1.76", "Cu -1.10 -0.66 -2.06", "Cu 0.24 1.54 -1.91", "Cu 2.72 0.08 -3.95", "Cu 2.71 1.54 -1.87", "Cu 1.44 -2.10 -3.90", "Cu 3.96 -0.64 -1.91", "Cu 0.20 0.08 -3.98", "Cu -1.06 3.73 -1.91", "Cu -3.61 -0.65 -1.93", "Cu -4.86 1.54 -1.91", "Cu -3.58 3.72 -1.90", "Cu 2.72 -2.82 -1.91", "Cu -3.56 2.25 -3.89", "Cu -1.07 2.24 -3.90", "Cu -2.34 0.10 -3.95", "Cu 1.46 2.26 -3.95", "Cu -2.35 -2.84 -1.92", "Cu 3.97 -2.10 -3.93", "Cu -1.05 -2.13 -3.95"]}, "run_times": ["the ground state of a slab in VASP, in PBEsol and then RPBE and then r²SCAN (67 atoms): 2,435 s on 16 vCPUs (AMD EPYC).", "a core hole of a slab in VASP, in PBEsol and then RPBE and then r²SCAN, 4 runs (67 atoms): 1,538 to 2,024 s each on 16 vCPUs (AMD EPYC, Intel Xeon)."]}